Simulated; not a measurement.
{"formula": "Sr2NbMoO6", "space_group": "P2_1/c", "property": "band gap", "method": {"name": "HSE06, without phonons or spin–orbit coupling", "program": "dft", "known_error": "In our one test on a magnet of a 4d or 5d metal HSE06's gap was about 2 eV wider than the measured one, and in 44 magnetic insulators of 3d metals it missed by 0.7 eV on average."}, "notes": ["An atomic sphere holds only a third to three quarters of a 4d or 5d ion's spin.", "Coordinates of k are in the reciprocal axes of the conventional cell.", "The remaining notes are on the crystal's structure and ground state.", "The gap in r²SCAN+U may be too narrow, but a U on Mo or W can also open a gap in a crystal that is really a metal.", "r²SCAN+U can choose the wrong magnetic order, or give one to a crystal that really has none."], "caution": "Some of these results are doubtful; see the notes after them.", "structure": {"cell": {"a": 5.701, "b": 5.706, "c": 9.868, "beta": 125.21}, "sites": [["Sr", "4e", 0.2468, 0.0238, 0.7503], ["Nb", "2a", 0, 0, 0], ["Mo", "2d", 0.5, 0, 0.5], ["O", "4e", 0.1796, 0.2255, 0.469], ["O", "4e", 0.244, 0.7117, 0.4704], ["O", "4e", 0.3009, 0.0109, 0.2428]], "relaxed_in": "r²SCAN+U (U = 2.7 eV on Mo)", "starting_structure": "a calculated one from the Alexandria database"}, "values": {"band_gap_eV": 1.44, "gap_type": "indirect", "valence_top_at": "zone-boundary point k = (0.5, 0.5, 0)", "conduction_bottom_at": "Γ", "least_direct_gap_eV": 1.83, "least_direct_gap_at": "zone-boundary point k = (0, 0, 0.5)", "sizes_of_the_largest_moments_within_atomic_spheres_μB": {"Mo": 1.59}}, "ground_state": {"method": "r²SCAN+U", "program": "dft", "energy_above_hull_meV_per_atom": 0, "band_gap_eV": 1.62, "magnetic_order": "antiferromagnetic"}, "notes_on_the_results": {"notes": ["HSE06 can hold up moments and open a false gap in a compound of a 4d or 5d metal that is really a metal, as many ruthenates and molybdates are.", "The remaining notes are on the crystal's structure and ground state.", "The lowest calculated mixture of competing phases rests on the fitted energy of Mo, with which that metal's compounds are usually off by 0.1 eV for each of its atoms, and seldom by over 0.3. Alloys and other metal-rich compounds of Mo are left out in r²SCAN+U, and one of them might lower the mixture."]}, "run_times": {"this_property": ["HSE06 single point with band energies (20 atoms, 36 k-points, bands at 8 k-points, spin-polarised): 80 s on 16 vCPUs (AMD EPYC).", "PBEsol+U single point (20 atoms, 12 k-points, spin-polarised): 13 s on 4 vCPUs (AMD EPYC).", "HSE06 single point (20 atoms, 36 k-points, spin-polarised): 4.0 min on 16 vCPUs (AMD EPYC).", "Together these used 86 vCPU-minutes."]}}